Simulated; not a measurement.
{"formula": "Hf2CoRh", "space_group": "Fm-3m", "property": "plasma frequency and Fermi velocity", "method": {"name": "r²SCAN", "program": "The DFT code and BoltzTraP2 26.3.1", "known_error": "In our tests on 28 metals, its plasma frequencies missed the measured ones by 13% in the median and were mostly too high, most of all in the magnets Fe and FeSn, at 1.7 and 2.6 times the measured."}, "notes": ["BoltzTraP2 interpolated the bands from 198 irreducible k-points. The sums over the Fermi surface are at 300 K, without spin–orbit coupling, averaged over magnetic domains. The plasma frequency is Drude's, unscreened. All electrons are taken to have one mean free path λ, which isn't calculated. Correlations that make electrons heavier are left out.", "These are the figures of the magnetic order that is given, and can change much with that order.", "The remaining notes are on the crystal's structure and ground state.", "r²SCAN puts the magnetic metals Cr, Fe and Co too low in energy beside many of their compounds, so one that has been made can seem unstable, most of all where that element is among its competing phases.", "r²SCAN can give a metal moments that are too large, or that the real one lacks, and can choose the wrong order."], "caution": "The crystal's structure or ground state is in some doubt; see the notes after the results.", "values": {"plasma_frequency_eV": 3.64, "rms_fermi_velocity_1e5_m_per_s": 4.1, "resistivity_times_mean_free_path_1e-16_ohm_m2": 16.4}, "structure": {"cell": {"a": 6.441}, "sites": [["Hf", "8c", 0.25, 0.25, 0.25], ["Co", "4a", 0, 0, 0], ["Rh", "4b", 0.5, 0.5, 0.5]], "relaxed_in": "r²SCAN", "starting_structure": "a calculated one from the Alexandria database"}, "ground_state": {"method": "r²SCAN", "program": "dft", "energy_above_hull_meV_per_atom": 57, "magnetic_order": "antiferromagnetic"}, "notes_on_the_results": {"notes": ["On their own k-mesh, these sums have 0.50 states per eV and atom at the Fermi level.", "The remaining notes are on the crystal's structure and ground state.", "A non-collinear magnetic order, of which none was calculated, is likely to be lower.", "In its magnetic order, a distortion strains the crystal by up to 1.8% and shifts atoms by up to 0.01 Å, which is averaged out in the structure that is given."]}, "run_times": {"this_property": ["r²SCAN single point with band energies, 5 runs (16 atoms, 324 k-points, spin-polarised): from 60 s (bands at 42 k-points) to 2.5 min (bands at 320 k-points) on 16 vCPUs, summing to 7.3 min.", "BoltzTraP2, band interpolation and Boltzmann transport, 3 runs (16 atoms): from 6 s (22 bands, 42 irreducible k-points) to 7 s (24 bands, 90 irreducible k-points) on 4 vCPUs (AMD EPYC), summing to 19 s.", "Together these used 2.0 vCPU-hours."]}}